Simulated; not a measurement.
{"formula": "MgIn6Sn5", "space_group": "Cmmm", "property": "band gap", "method": {"name": "HSE06, without phonons or spin–orbit coupling", "program": "dft", "known_error": "In our tests HSE06 closed several narrow gaps, of up to 0.3 eV, and an optical one of 0.75 eV. A zero can also be false where the real crystal has a lower symmetry."}, "notes": ["The remaining notes are on the crystal's structure and ground state.", "r²SCAN puts grey tin, the reference for Sn, about 0.1 eV per atom too far below white tin, the metal (against the real difference in Mehl et al., arXiv:2010.07168). So a metal's formation energy can be about 0.1 eV too high for each Sn atom, as our fit to measured intermetallics also finds, with a wide scatter. That changes its energy above the hull only where elemental Sn is a competing phase."], "structure": {"cell": {"a": 4.436, "b": 14.649, "c": 9.673}, "sites": [["Mg", "2a", 0, 0, 0], ["In", "4l", 0, 0.5, 0.247], ["In", "8n", 0, 0.1663, 0.2441], ["Sn", "2d", 0, 0, 0.5], ["Sn", "4i", 0, 0.3418, 0], ["Sn", "4j", 0, 0.3344, 0.5]], "relaxed_in": "r²SCAN", "starting_structure": "a calculated one from the Alexandria database"}, "values": {"band_gap_eV": 0.0, "band_gap_with_spin_orbit_eV": null}, "ground_state": {"method": "r²SCAN", "program": "dft", "energy_above_hull_meV_per_atom": 113, "band_gap_eV": 0.0, "band_gap_with_spin_orbit_eV": 0.0, "magnetic_order": "none"}, "notes_on_the_results": {"notes": ["HSE06 with spin–orbit coupling wasn't run, since so plain a metal would have no gap with it either."]}, "run_times": {"this_property": ["HSE06 single point with band energies (12 atoms, 48 k-points, bands at 9 k-points): 38 s on 16 vCPUs (AMD EPYC)."]}}